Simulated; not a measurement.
{"formula": "Ag3(O2)F2", "space_group": "C2/m", "property": "magnetic ground state among collinear orders", "method": {"name": "r²SCAN", "program": "our DFT code", "known_error": "On oxides and halides that come out as metals without a U in our tests, it told rightly whether a magnet has a net moment or is an antiferromagnet in 25 of 44, and gave moments to 32 of 38 that have no magnetic order. Its competing phases and elements may have used any of our builds. Put on one zero, their energies agreed within 0.13 meV per atom in nine of ten, but about one magnetic run in fifty ended in another state."}, "notes": ["The moments are spins alone, and a site's is that within a sphere whose radius is about 0.4 of its atom's shortest bond.", "A label such as Ag2 counts that element's sites, in the structure's order.", "r²SCAN can give a metal moments that are too large, or that the real one lacks, and can choose the wrong order."], "caution": "Some of these results are doubtful; see the notes after them.", "structure": {"cell": {"a": 7.188, "b": 3.668, "c": 7.206, "beta": 92.64}, "sites": [["Ag", "2a", 0, 0, 0], ["Ag", "4i", 0.3286, 0, 0.709], ["O", "4i", 0.0866, 0, 0.466], ["F", "4i", 0.3396, 0, 0.1485]], "relaxed_in": "r²SCAN", "starting_structure": "a calculated one from the Alexandria database"}, "values": {"magnetic_order": "ferromagnetic", "kind_of_order_is_decided_in_this_method": false, "net_moment_μB_per_formula_unit": 1.0, "magnetisation_T": 0.12, "site_moments_μB": {"Ag2": 0.12, "O": 0.28}, "spin_polarisation_at_fermi_level_percent": -88, "list_of_orders": [{"order": "parallel spins", "energy_meV_per_magnetic_atom": 0}, {"order": "spins opposed in none of the O–O pairs at 3.00 Å and all at 6.77 Å", "energy_meV_per_magnetic_atom": 0.2}, {"order": "spins opposed in half of the O–O pairs at 3.00 Å and none at 6.77 Å", "energy_meV_per_magnetic_atom": 21}, {"order": "no moments", "energy_meV_per_magnetic_atom": 44}]}, "ground_state": {"method": "r²SCAN", "program": "our DFT code", "energy_above_hull_meV_per_atom": 104}, "repeats": [{"of": "relaxation and ground state", "report": ["VASP relaxed Ag₃(O₂)F₂ again in r²SCAN, from our DFT code's structure but with its own starting spins, with VASP's own PAW files and energies of the elements. Our DFT code's values are in brackets.", "It has space group C2/m, with a = 7.190 Å (7.188 Å), b = 3.665 Å (3.668 Å), c = 7.211 Å (7.206 Å), β = 92.56° (92.64°), and no atom shifted by more than 0.003 Å within the cell.", "Formation energy: −0.613 eV per atom (−0.609).", "Volume: 13.56 Å³ per atom (13.55).", "Gap: 0.00 eV (0.00).", "Net moment: 1.00 μB per formula unit (1.00).", "Largest site moment: 0.28 μB (0.28).", "Magnetism: undecided, since the lowest states are too close to rank with confidence. One has opposed spins and no net moment, and the results here are for another, which is ferromagnetic, with a net moment of 1.00 μB per formula unit (μ₀M = 0.123 T). The moments within atomic spheres, whose radii are about 0.4 of each atom's shortest bond and so grow with it, are Ag2 0.12, O 0.28 μB.", "This is the lowest state found from 11 collinear starts. On the structure relaxed from parallel spins, rougher runs with fewer k-points give the states these energies in meV per O, by the share of O–O pairs that are opposed: parallel, 0; none at 3.00 Å and all at 6.78 Å, +0.4; half at 3.00 Å and none at 6.78 Å, +21; all at 3.00 Å and all at 6.78 Å (0.2 μB on O), +39. With the full k-points, and relaxed only where that promised a gain, the best other state lies 0.3 meV per O higher. The list leaves out the state without moments, which lies at +45."], "run_times": {"this_calculation": ["VASP, r²SCAN single point, 8 runs (7 atoms, light settings): from 93 s (243 k-points) to 22 min (243 k-points, spin-polarised) on 4 vCPUs (AMD EPYC), summing to 49 min.", "VASP, r²SCAN single point, 9 runs (spin-polarised): from 4.1 min (14 atoms, 120 k-points, light settings) to 17 min (14 atoms, 288 k-points) on 16 vCPUs, summing to 68 min.", "The learned potential PET-OMat, finite-difference Hessian to precondition DFT's relaxation (7 atoms): 8 s on 4 vCPUs (Intel Xeon).", "VASP, r²SCAN relaxation (7 atoms, 243 k-points, spin-polarised, 3 steps): 8.1 min on 16 vCPUs (AMD EPYC).", "VASP, r²SCAN single point with band energies (7 atoms, 576 k-points, bands at 1,614 k-points, spin-polarised): 44 min on 16 vCPUs (AMD EPYC).", "Together these used 35 vCPU-hours."]}}], "notes_on_the_results": {"notes": ["By their coarse meshes of k-points, the list's energies can be several meV off.", "The polarisation is averaged over about 0.1 eV, and is negative since it favours the minority spin.", "The magnetic order is undecided, since the lowest states are too close to rank with confidence. One of them has opposed spins and no net moment, and the values are for another.", "This is the lowest state found from 17 collinear starts. The list's distances and energies, per O, are from rougher runs with fewer k-points, on the structure relaxed from parallel spins. With the full k-points, and relaxed only where that promised a gain, the best other state lies 0.5 meV per O higher.", "The majority spin has a gap of 0.16 eV, with the Fermi level within 0.05 eV of its upper edge. The crystal's O₂ or O₃ groups have unpaired electrons, which r²SCAN spreads into a band. The superoxides of K, Rb and Cs are really insulators (Kováčik et al., 2012, arXiv:1206.1423), and this crystal may well be one too."]}}